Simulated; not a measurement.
{"formula": "C15H15FN2O2", "space_group": "P-1", "property": "spin–orbit splittings at the band edges", "method": {"name": "r²SCAN with spin–orbit coupling", "program": "dft", "known_error": "In our tests on 11 semiconductors with no atom heavier than tellurium, r²SCAN's split-off energies were typically 5% under the measured ones (in Carrier and Wei, arXiv:cond-mat/0403409), while its gaps are usually too narrow, and its spin splittings have had only one test against measurement (Sakano et al., arXiv:1205.3005)."}, "notes": ["The bands, and so the gap, were made self-consistent with spin–orbit coupling, with no atom moved.", "The crystal has an inversion, which with time reversal keeps every level twofold, so no band's spins are split.", "Coordinates of k are in the reciprocal axes of the conventional cell.", "The remaining notes are on the crystal's structure and ground state.", "In a crystal of molecules, the gap in r²SCAN+rVV10 was typically 35 to 45% narrower than by G₀W₀ in our tests."], "values": {"r²SCAN_gap_without_the_coupling_eV": 3.48, "r²SCAN_gap_with_the_coupling_eV": 3.48, "valence_top_at": "zone-boundary point k = (0, 0.5, −0.5)", "conduction_bottom_at": "zone-boundary point k = (0.5, 0, −0.5)", "valence_spin_splitting_meV": 0, "valence_spin_splitting_coefficient_α_eV_Å": 0, "conduction_spin_splitting_meV": 0, "conduction_spin_splitting_coefficient_α_eV_Å": 0}, "structure": {"cell": {"a": 6.904, "b": 8.38, "c": 11.544, "alpha": 91.02, "beta": 109.09, "gamma": 92.37}, "sites": [["C", "2i", 0.0183, 0.1807, 0.3381], ["C", "2i", 0.0485, 0.0464, 0.259], ["C", "2i", 0.0879, 0.0897, 0.7171], ["C", "2i", 0.1467, 0.2308, 0.8058], ["C", "2i", 0.1416, 0.3267, 0.3701], ["C", "2i", 0.1568, 0.845, 0.6323], ["C", "2i", 0.1539, 0.2234, 0.9278], ["C", "2i", 0.1913, 0.378, 0.7628], ["C", "2i", 0.202, 0.3588, 0.0053], ["C", "2i", 0.2424, 0.514, 0.839], ["C", "2i", 0.2455, 0.5017, 0.9588], ["C", "2i", 0.27, 0.9986, 0.698], ["C", "2i", 0.3708, 0.0868, 0.6244], ["C", "2i", 0.3765, 0.501, 0.3207], ["C", "2i", 0.4342, 0.9588, 0.82], ["H", "2i", 0.0039, 0.1342, 0.6268], ["H", "2i", 0.0016, 0.0773, 0.162], ["H", "2i", 0.1188, 0.1114, 0.9639], ["H", "2i", 0.1826, 0.3871, 0.6675], ["H", "2i", 0.1647, 0.6463, 0.5292], ["H", "2i", 0.2075, 0.0121, 0.285], ["H", "2i", 0.2023, 0.3533, 0.0989], ["H", "2i", 0.277, 0.6281, 0.806], ["H", "2i", 0.2667, 0.5941, 0.3096], ["H", "2i", 0.3629, 0.7884, 0.5453], ["H", "2i", 0.3602, 0.9018, 0.8799], ["H", "2i", 0.4465, 0.507, 0.2492], ["H", "2i", 0.4946, 0.5154, 0.4102], ["H", "2i", 0.5179, 0.068, 0.8661], ["H", "2i", 0.4582, 0.123, 0.1968], ["O", "2i", 0.1298, 0.428, 0.4452], ["O", "2i", 0.2723, 0.3459, 0.3054], ["N", "2i", 0.2397, 0.7506, 0.5687], ["N", "2i", 0.4568, 0.1536, 0.5678], ["F", "2i", 0.2916, 0.635, 0.0324]], "relaxed_in": "r²SCAN+rVV10", "starting_structure": "a measured one from the Crystallography Open Database"}, "ground_state": {"method": "r²SCAN+rVV10", "program": "dft", "energy_above_hull_meV_per_atom": 229, "magnetic_order": "none"}, "notes_on_the_results": {"notes": ["Without the coupling, neither edge is a threefold level that lies clear of the other bands, so no split-off energy is given.", "The remaining notes are on the crystal's structure and ground state.", "Its volume ends 5% smaller than in the measured structure from which it began. The calculation leaves out thermal and zero-point expansion."]}, "run_times": {"this_property": ["r²SCAN single point, 2 runs (70 atoms): 10 s (18 k-points) and 39 s (72 k-points) on 16 vCPUs (Intel Xeon).", "r²SCAN single point with band energies, 2 runs (70 atoms, 18 k-points): 31 s (bands at 89 k-points) and 47 s (bands at 95 k-points) on 16 vCPUs (Intel Xeon).", "r²SCAN+SOC single point with band energies (70 atoms, 18 k-points, with a search for the band edges over many further k-points): 74 s on 16 vCPUs (Intel Xeon).", "Together these used 54 vCPU-minutes."]}}